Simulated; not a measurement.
{"formula": "BaY4Si5O17", "space_group": "P2_1/m", "property": "surface energy and band edges", "of": {"face": "(1 0 0)", "termination": "2 O, with Y2O7 at 0.30 Å beneath it as cut"}, "method": {"name": "r²SCAN on a slab, with HSE06 for the band edges that are marked so", "program": "dft", "known_error": "In our tests on ten faces, ionisation energies were on average 0.4 eV off in HSE06 and 0.8 in r²SCAN, and up to 1.1 and 1.7 too low (MgO), and seven faces' affinities 0.3 and 0.4 eV off on average, and up to 0.9 and 1.2; the surface energy is untested."}, "notes": ["The band edges are the crystal's own, and leave out the face's states in the gap.", "The cut breaks 11.7 Y–O (2.25 to 2.39 Å) and 2.9 Ba–O (2.68 Å) bonds per nm², besides 2.9 Ba–O (3.48 Å) contacts, for the two new faces together.", "The slab is bare and stoichiometric. A learned potential (PET-OMat) chose its cut and starting positions, from which r²SCAN relaxed it, with its middle held. A reconstruction may have been missed.", "The remaining notes are on the crystal's structure and ground state.", "The gap in r²SCAN is typically 20 to 30% too narrow, by our tests."], "values": {"surface_energy_J_per_m2": 1.22, "ionisation_energy_eV": 6.85, "electron_affinity_eV": 1.28, "ionisation_energy_hse06_eV": 7.63, "electron_affinity_hse06_eV": 0.98, "gap_at_face_eV": 4.5, "filled_surface_states_above_valence_top_eV": 0.67, "empty_surface_states_below_conduction_bottom_eV": 0.4, "tensile_surface_stress_averaged_over_directions_N_per_m": 1.5, "outer_atoms_move_out_from_slab_middle_A": {"O": -0.02}}, "structure": {"cell": {"a": 5.542, "b": 19.794, "c": 6.881, "beta": 106.65}, "sites": [["Ba", "2e", 0.2433, 0.25, 0.3107], ["Y", "4f", 0.3011, 0.0389, 0.6182], ["Y", "4f", 0.3523, 0.6584, 0.0185], ["Si", "2e", 0.0644, 0.25, 0.7807], ["Si", "4f", 0.1968, 0.0608, 0.0956], ["Si", "4f", 0.2284, 0.6358, 0.4927], ["O", "2a", 0, 0, 0], ["O", "2e", 0.3559, 0.25, 0.9186], ["O", "2e", 0.8665, 0.25, 0.9142], ["O", "4f", 0.0184, 0.1837, 0.6304], ["O", "4f", 0.0437, 0.1284, 0.1151], ["O", "4f", 0.1031, 0.5635, 0.5188], ["O", "4f", 0.3624, 0.6735, 0.703], ["O", "4f", 0.3696, 0.0732, 0.9412], ["O", "4f", 0.3741, 0.0342, 0.3131], ["O", "4f", 0.4194, 0.6295, 0.3516]], "relaxed_in": "r²SCAN", "starting_structure": "a calculated one from the Materials Project", "slab": {"atoms": 162, "thickness_A": 15.9, "surface_cell": {"a": 6.88, "b": 19.79, "gamma": 90.0}}}, "ground_state": {"method": "r²SCAN", "program": "dft", "energy_above_hull_meV_per_atom": 0, "magnetic_order": "none"}, "run_times": {"this_property": ["The learned potential PET-OMat, first guess at the structure, which DFT may not use (54 atoms): 19 s on 4 vCPUs (AMD EPYC).", "The learned potential PET-OMat, screening and relaxations of candidate slabs, 5 runs: from 4.4 min (at most 128 atoms, 1 face) to 17 min (at most 200 atoms, 6 faces) on 16 vCPUs (AMD EPYC), summing to 50 min.", "r²SCAN relaxation in a fixed cell, 6 runs (cell with vacuum): from 42 s (108 atoms, 3 k-points, 6 steps) to 3.5 min (216 atoms, 6 k-points, 8 steps) on 16 vCPUs (AMD EPYC), summing to 8.7 min.", "r²SCAN single point, 18 runs: from 14 s (54 atoms, 16 k-points) to 23 min (216 atoms, 40 k-points, cell with vacuum) on 16 vCPUs (AMD EPYC), summing to 54 min.", "r²SCAN single point with band energies, 5 runs: from 10 s (54 atoms, 10 k-points, bands at 1 k-point) to 5.2 min (216 atoms, 6 k-points, bands at 17 k-points, cell with vacuum) on 16 vCPUs (AMD EPYC), summing to 12 min.", "HSE06 single point with band energies (54 atoms, 10 k-points, bands at 2 k-points): 31 s on 32 vCPUs (AMD EPYC).", "HSE06 single point, 2 runs (108 atoms, cell with vacuum): 2.3 min (2 k-points) and 2.9 min (4 k-points) on 16 vCPUs (AMD EPYC).", "Together these used 35 vCPU-hours.", "These runs were for 5 cuts of its faces together."]}}